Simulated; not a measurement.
{"formula": "SrNiO3", "space_group": "P6_3mc", "property": "relaxed structure and formation energy", "method": {"name": "r²SCAN+U (U = 2.4 eV on Ni)", "program": "dft", "known_error": "On oxides and halides with a U in our tests, it missed measured formation enthalpies by 0.03 eV per atom and volumes by 1% on average. Its competing phases and elements may have used any of our builds. Put on one zero, their energies agreed within 0.13 meV per atom in nine of ten, but about one magnetic run in fifty ended in another state."}, "notes": ["A learned potential took the relaxation's first steps, and DFT finished it. No distortion of lower symmetry was looked for, except any that an order of spins or orbitals brings, so the crystal may be unstable against one.", "The hull is built from a list of measured and predicted phases of these elements, in the same method. Most of those were relaxed by a learned potential and then loosely by DFT, which in a few left the potential's cell as it was.", "The energies of the metals with a U, and of O₂, F₂ and Cl₂, each have a shift that is fitted to measured formation enthalpies.", "The formation energy is relative to fcc Sr (ferromagnetic in r²SCAN, unlike the real metal; the moments lower that metal by about 8 meV per Sr atom), Ni's fitted energy and O₂'s fitted energy.", "In a compound of low-spin Fe, Co or Ni without moments, the gap in r²SCAN+U can be too wide as well as too narrow."], "values": {"formation_energy_eV_per_atom": -1.854, "energy_above_hull_meV_per_atom": 16, "band_gap_eV": 1.78, "gap_is_direct": false, "least_direct_gap_eV": 1.98, "density_g_per_cm3": 5.39, "volume_Å3_per_atom": 11.97, "magnetic_order": "none", "dimensions_of_bonding": 3, "is_polar": true, "nearest_neighbours_Å": {"Ni–O": 1.86, "Sr–O": 2.68}, "neighbours": {"Sr": "12 O (3 at 2.68, 6 at 2.71 and 3 at 3.17 Å) [SrO₁₂ anticuboctahedron]", "Ni": "6 O (3 at 1.86 and 3 at 1.87 Å) [NiO₆ octahedron, angles 83 to 97°]", "O": "2 Ni at 1.86 and 1.87 Å (80° apart) and 4 Sr (1 at 2.68, 2 at 2.71 and 1 at 3.17 Å)"}, "shortest_distances_of_other_pairs_Å": {"Ni–Ni": 2.38, "Sr–Ni": 3.24, "Sr–Sr": 3.92}, "lowest_mixture_of_other_formulas": [{"formula": "Sr6Ni5O15", "space_group": "R32", "share_of_atoms": 0.867, "formation_energy_eV_per_atom": -2.006, "structure_is_by_analogy": true}, {"formula": "Ni7O8", "space_group": "Fm-3m", "share_of_atoms": 0.071, "formation_energy_eV_per_atom": -1.166, "structure_is_from": "our own calculations"}, {"formula": "O2", "share_of_atoms": 0.062}], "energy_above_that_mixture_meV_per_atom": -32}, "structure": {"cell": {"a": 5.386, "c": 4.765}, "sites": [["Sr", "2b", "1/3", "2/3", 0], ["Ni", "2a", 0, 0, 0.1888], ["O", "6c", 0.1532, 0.8468, 0.4371]], "relaxed_in": "r²SCAN+U (U = 2.4 eV on Ni)", "before_relaxation": {"source": "a calculated one from the Alexandria database", "space_group": "P6_3mc", "cell": {"a": 5.438, "c": 4.822}, "sites": [["Sr", "2b", "1/3", "2/3", 0], ["Ni", "2a", 0, 0, 0.1765], ["O", "6c", 0.1528, 0.8472, 0.4243]]}}, "notes_on_the_results": {"notes": ["Through its 12 O, Sr shares faces with 8 Sr and 6 Ni, and corners with 6 Sr and 6 Ni. Through its 6 O, Ni shares faces with 6 Sr and 2 Ni, and corners with 6 Sr.", "The crystal lies 16 meV per atom above another structure of this formula, one from our own calculations in space group Pnma. That structure has a formation energy of −1.870 eV per atom and 12.0 Å³ per atom, and is listed with 20 atoms in its primitive cell. On its own mesh of k-points, that structure's gap is 2.0 eV in r²SCAN+U.", "The relaxed crystal is itself among the listed phases, one from OQMD.", "No moments survive from a start with parallel spins.", "Occupations of the d shells' natural orbitals, out of 1 for each spin, with U = 2.4 eV on Ni: Ni, 1.00, 0.99 × 2, 0.54 × 2 in both spins.", "The band gap is indirect, from Γ to a point near k = (0.5, 0, 0.39). The least direct gap lies at Γ. Here k is in the reciprocal axes of the conventional cell."]}, "run_times": {"relaxation_and_ground_state": ["The learned potential PET-OMat, first guess at the structure, which DFT may not use (10 atoms): 8 s on 4 vCPUs (AMD EPYC).", "r²SCAN+U single point, 3 runs (10 atoms): from 11 s (80 k-points, spin-polarised) to 15 s (5×5×5 k-mesh, spin-polarised) on 4 vCPUs (AMD EPYC), summing to 37 s.", "r²SCAN+U relaxation (10 atoms, 5×5×5 k-mesh, 6 steps): 12 s on 4 vCPUs (AMD EPYC).", "r²SCAN+U single point with band energies, 2 runs (10 atoms, 392 k-points): 14 s (bands at 20 k-points) and 16 s (bands at 69 k-points) on 4 vCPUs (AMD EPYC).", "Together these used 5.8 vCPU-minutes."]}}